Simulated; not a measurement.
{"formula": "Ce3OsI3", "space_group": "P2_1/m", "property": "a calculation that gave no result", "of": {"calculation": "a Mössbauer calculation", "settings": {"element": "Os"}}, "method": {"name": "a Mössbauer calculation, for the crystal as relaxed in r²SCAN+rVV10", "program": "dft"}, "notes": ["The remaining notes are on the crystal's structure and ground state.", "r²SCAN leaves the 4f electron of trivalent Ce at the Fermi level, which can make an insulator a metal. A partly filled 4f shell has several states in r²SCAN, and a calculation can end in one that is up to 0.1 eV per atom above the lowest.", "The ground state's band edges weren't searched for again with spin–orbit coupling, so its gap with that may be too wide. The ground state's two gaps alone don't show whether spin–orbit coupling has inverted the bands.", "Beside the open 4f shell of trivalent Ce, Eu or Yb, the gap in r²SCAN+rVV10 usually opens at the 4f levels, and was 4 to 8 times too narrow in our tests on five oxides.", "r²SCAN+rVV10 can choose the wrong magnetic order, or give one to a crystal that really has none."], "caution": "The crystal's structure or ground state is in some doubt; see the notes after the results.", "structure": {"cell": {"a": 9.199, "b": 4.311, "c": 12.33, "beta": 93.32}, "sites": [["Ce", "2e", 0.0959, 0.25, 0.394], ["Ce", "2e", 0.118, 0.25, 0.8355], ["Ce", "2e", 0.6845, 0.25, 0.3782], ["Os", "2e", 0.1128, 0.25, 0.6244], ["I", "2e", 0.1413, 0.25, 0.1189], ["I", "2e", 0.6081, 0.25, 0.6382], ["I", "2e", 0.6233, 0.25, 0.117]], "relaxed_in": "r²SCAN+rVV10", "starting_structure": "a guess, made by putting other elements into another crystal's structure, and relaxing or resizing it with learned potentials"}, "ground_state": {"method": "r²SCAN+rVV10", "program": "dft", "energy_above_hull_meV_per_atom": 0, "magnetic_order": "antiferromagnetic"}, "notes_on_the_results": {"notes": ["It was stopped before it finished.", "The remaining notes are on the crystal's structure and ground state.", "Learned potentials relaxed some other structures of this formula and put them higher, and DFT didn't calculate them, so one may still be lower.", "In its magnetic order, a distortion strains the crystal by up to 0.5% and shifts atoms by up to 0.04 Å, which is averaged out in the structure that is given."]}, "run_times": {"this_calculation": ["r²SCAN+rVV10 single point with electric field gradients, with its SCF unconverged, 2 runs (28 atoms, 96 k-points, spin-polarised, 800 eV cutoff): 47 to 69 min each on 32 vCPUs (Intel Xeon).", "r²SCAN+rVV10 single point with electric field gradients, out of memory (28 atoms, 96 k-points, spin-polarised, 800 eV cutoff): 3 s on 32 vCPUs (Intel Xeon).", "Together these used 62 vCPU-hours."]}}